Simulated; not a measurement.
{"formula": "Sc4CoRu2Sn", "space_group": "R-3m", "property": "magnetic ground state among collinear orders", "method": {"name": "r²SCAN", "program": "dft", "known_error": "On metals of V to Ni other than oxides and halides in our tests, it told rightly whether a magnet has a net moment or is an antiferromagnet in 82 of 96, made strong magnets' net moments 14% too large on average, and gave moments to 13 of 22 that have no magnetic order. Its competing phases and elements may have used any of our builds. Put on one zero, their energies agreed within 0.13 meV per atom in nine of ten, but about one magnetic run in fifty ended in another state."}, "notes": ["The moments are spins alone, and a site's is that within a sphere whose radius is about 0.4 of its atom's shortest bond.", "A label such as Sc1 counts that element's sites, in the structure's order.", "The values with spin–orbit coupling rest on a further run, with no atom moved and the spins started along c. All the others leave it out.", "r²SCAN puts the magnetic metals Cr, Fe and Co too low in energy beside many of their compounds, so one that has been made can seem unstable, most of all where that element is among its competing phases.", "Plain r²SCAN's moments in the antiferromagnetic metals that we tested were about right where the measured ones are large, but 1 to 2 μB too high where those are about 2 μB or less. Plain r²SCAN also gives moments, small or large, to many metals that have no magnetic order."], "caution": "Some of these results are doubtful; see the notes after them.", "values": {"magnetic_order": "antiferromagnetic", "kind_of_order_is_decided_in_this_method": true, "net_moment_μB_per_formula_unit": 0.0, "site_moments_μB": {"Sc1": [0.07, -0.07], "Sc2": [0.14, -0.14], "Co": [1.45, -1.45], "Ru": [0.29, -0.29]}, "with_spin_orbit": {"sizes_of_spin_moments_μB": {"Co": 1.45, "Ru": 0.29}}, "without_it_on_the_same_k_points": {"sizes_of_spin_moments_μB": {"Co": 1.45, "Ru": 0.29}}, "list_of_orders": [{"order": "the ground state's order (spins opposed in none of the Co–Co pairs at 4.62 Å and all at 8.07 Å)", "energy_meV_per_magnetic_atom": -79}, {"order": "spins opposed in 2/3 of the Co–Co pairs at 4.62 Å and 1/3 at 8.07 Å", "energy_meV_per_magnetic_atom": -48}, {"order": "parallel spins", "energy_meV_per_magnetic_atom": 0}, {"order": "spins opposed in 2/3 of the Co–Co pairs at 4.62 Å and 2/3 at 8.07 Å", "energy_meV_per_magnetic_atom": 21}]}, "structure": {"cell": {"a": 4.623, "c": 22.799}, "sites": [["Sc", "6c", 0, 0, 0.1162], ["Sc", "6c", 0, 0, 0.3689], ["Co", "3a", 0, 0, 0], ["Ru", "6c", 0, 0, 0.249], ["Sn", "3b", 0, 0, 0.5]], "relaxed_in": "r²SCAN", "starting_structure": "a calculated one from the Alexandria database"}, "ground_state": {"method": "r²SCAN", "program": "dft", "energy_above_hull_meV_per_atom": 46}, "notes_on_the_results": {"notes": ["By their coarse meshes of k-points, the list's energies can be several meV off.", "Spins are parallel out to 8.01 Å, and opposed in all of the Co–Co pairs at 8.05 Å and in none at 9.25 Å. The spins form alternating (001) layers, 7.6 Å apart.", "This is the lowest state found from five collinear starts. The list's distances and energies, per Co, are from rougher runs with fewer k-points, on the structure relaxed from parallel spins. With the two compared states relaxed and with the full k-points, this state lies 82 meV per Co below parallel spins. The list leaves out the state without moments, which lies at +178."]}}